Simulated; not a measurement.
{"formula": "NaCo(SO4)2", "space_group": "C2/m", "property": "magnetic ordering temperature, exchange couplings and magnons", "method": {"name": "r²SCAN+U (U = 2.3 eV on Co) fit to collinear orders' energies, with a classical Monte Carlo", "program": "The DFT code and UppASD 6.0.2", "known_error": "On oxides and fluorides with a U it was mostly too low, and came within a quarter of the measured ordering temperature for 7 of 9 in our first test but only 1 of 11 in a second, where it gave 0.1 to 2 times the measured one, and it was far too high for a ferromagnetic iodide."}, "notes": ["These values belong to the calculated collinear order, which may well not be the real one, and another order would have others.", "The couplings are from the energies of collinear orders, with the relaxed crystal held. 10 runs were made, in cells of up to 24 atoms. The k-meshes have 64 to 72 points.", "They are fitted to E = −Σ J e·e over pairs of unit vectors, so a positive J favours parallel spins. There are 5 couplings, out to 8.7 Å, which take in those of longer bonds. The fit has no separate term for 3 bonds within that reach, the shortest at 7.95 Å, so their couplings are either missing or taken in by others. They have as many terms as there are energies, so nothing tests the fit.", "The model leaves out anisotropy, which can hold a collinear order against a small gain.", "The Curie–Weiss temperature is much rougher than an ordering temperature, and can have the wrong sign where couplings compete.", "A coupling's neighbours are the number of such pairs that an atom of its first site has, on average.", "With the same couplings, quantum spins S would have mean-field and Curie–Weiss temperatures (S + 1)/S times as large as these classical ones.", "With a U the couplings and magnons may still be too strong. Classical spins order too low, which can hide that in the temperature.", "The remaining notes are on the crystal's structure and ground state.", "In our tests on oxides, the gap in r²SCAN with a U missed measured ones by 0.5 eV on average, and was about as often too wide as too narrow.", "r²SCAN+U can choose the wrong magnetic order, or give one to a crystal that really has none."], "caution": "Some of these results are doubtful; see the notes after them.", "values": {"neel_temperature_K": null, "mean_field_temperature_K": null, "curie_weiss_temperature_K": -85, "model_keeps_the_order": false, "magnon_bandwidth_meV": null, "mean_spins_with_what_they_induce_μB": {"Co": 4.0}, "chief_couplings": [{"pair": "Co–Co", "distance_Å": 4.75, "neighbours": 4, "spins": "half opposed", "J_meV": -2.94}, {"pair": "Co–Co", "distance_Å": 5.19, "neighbours": 2, "spins": "opposed", "J_meV": -5.06}, {"pair": "Co–Co", "distance_Å": 7.03, "neighbours": 2, "spins": "parallel", "J_meV": 0.0}, {"pair": "Co–Co", "distance_Å": 8.35, "neighbours": 4, "spins": "half opposed", "J_meV": 0.0}, {"pair": "Co–Co", "distance_Å": 8.74, "neighbours": 4, "spins": "opposed", "J_meV": -0.01}]}, "structure": {"cell": {"a": 7.946, "b": 5.191, "c": 7.025, "beta": 92.21}, "sites": [["Na", "2a", 0, 0, 0], ["Co", "2c", 0, 0, 0.5], ["S", "4i", 0.361, 0, 0.719], ["O", "4i", 0.2423, 0, 0.5505], ["O", "4i", 0.2813, 0, 0.8995], ["O", "8j", 0.0294, 0.2665, 0.2954]], "relaxed_in": "r²SCAN+U (U = 2.3 eV on Co)", "starting_structure": "a calculated one, made by putting other elements into a structure from the Materials Project or the Crystallography Open Database and relaxing it with the learned potential PET-OMat"}, "ground_state": {"method": "r²SCAN+U", "program": "dft", "energy_above_hull_meV_per_atom": 13, "magnetic_order": "antiferromagnetic", "kind_of_order_is_decided_in_this_method": false}, "notes_on_the_results": {"notes": ["All of one atom's couplings add up to: Co +10.1 meV. In such a sum each counts as positive where it favours this order. In the model, parallel spins lie 16 meV per spin above this order, with the structure held.", "Cooled in UppASD, the model ends in a spiral or canted state, 0.85 meV per spin below this order. That gain is 14.4% of the cooled state's energy. In that state the Co–Co pairs at 4.75 Å that are parallel in this order have a mean cosine of −0.31, and the Co–Co pairs at 4.75 Å that are opposed in this order have a mean cosine of −0.28.", "In a classical Monte Carlo (UppASD) the cooled state orders at 12 K, against 45 K in mean field. Since that state isn't the collinear order that was calculated, neither of its temperatures is given as a value. In one direction its order has next to no stiffness, since its layers or chains are hardly coupled or since couplings cancel, and a lone layer or chain of such spins never quite orders. So the Monte Carlo's figure is only an estimate: the temperature at which the order spreads across the finite sample that was simulated, or across one of its layers. Whether and where the real crystal orders would depend on its anisotropy and on quantum fluctuations, which are left out."]}, "run_times": {"this_property": ["r²SCAN+U single point, 10 runs (24 atoms, spin-polarised): from 12 s to 55 s (both of those: 72 k-points) on 16 vCPUs, summing to 4.3 min.", "UppASD, classical Heisenberg Monte Carlo temperature scan with the model's ground state (2 spins and 16 couplings per cell, supercells of some thousands of spins): 27 s on 16 vCPUs (Intel Xeon).", "Together these used 77 vCPU-minutes."]}}